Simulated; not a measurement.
{"formula": "Cd5TeS4", "space_group": "I-4m2", "property": "point defect", "of": {"defect": "Li on Cd's site", "site": ["Cd", "4e", 0, 0, 0.4056]}, "method": {"name": "HSE06 supercell at one k-point, with the atoms held where r²SCAN+rVV10 left them after a search in PBEsol, and corrected for its size", "program": "VASP 6.6.1, with our DFT code for the band gap and the permittivities, and pydefect 0.10.1 for the correction"}, "notes": ["Only the nearest neighbours are listed, so longer bonds may be left out.", "A shallow level's depth isn't the hybrid's own, since the model takes its mass and permittivity from the study in r²SCAN.", "The remaining notes are on the crystal's structure and ground state.", "Without spin–orbit coupling, a narrow gap in r²SCAN+rVV10 of a compound of Sb, Te, Hg or Tl can be too wide as well as too narrow.", "With spin–orbit coupling a gap in r²SCAN+rVV10 is usually too narrow, so it needn't be nearer the real one than the gap without."], "caution": "Some of these results are doubtful; see the notes after them.", "structure": {"cell": {"a": 4.256, "c": 29.538}, "sites": [["Cd", "2a", 0, 0, 0], ["Cd", "4e", 0, 0, 0.1896], ["Cd", "4e", 0, 0, 0.4056], ["Te", "2c", 0, 0.5, 0.25], ["S", "4f", 0, 0.5, 0.0472], ["S", "4f", 0, 0.5, 0.6418]], "relaxed_in": "r²SCAN+rVV10", "starting_structure": "a calculated one from the Materials Project"}, "values": {"host_band_gap_eV": 1.38, "stable_charges": [0, -1], "transition_levels": [{"charges": "0/-1", "above_valence_band_eV": 0.09, "below_conduction_band_eV": 1.29, "kind": "shallow acceptor"}]}, "ground_state": {"method": "r²SCAN+rVV10", "program": "our DFT code", "energy_above_hull_meV_per_atom": 23, "magnetic_order": "none"}, "notes_on_the_results": {"notes": ["Charges from +1 to −1 were calculated, in a supercell of 50 atoms whose images lie 9.5 Å apart. There, at one mean-value k-point, away from Γ, VASP relaxed twelve defect structures with PBEsol, and then, with r²SCAN+rVV10, the best at each charge that the defect held. A relaxation stops, often at its first step in the second functional, once it is predicted to gain under 4 meV more in the first or 8 meV in the second, and that gain is counted. One that runs out of steps may have up to 50 meV left. The size correction (after Kumagai and Oba) uses a static permittivity of 9.4 to 9.6 by axis. Of three sites it is on the one that is lowest at a charge of −1, by 0.01 and 0.06 eV in PBEsol. Its other charges were started only there, and on another site its levels may differ.", "VASP then ran HSE06 on two of the defect's structures and on the perfect cell, with the atoms held. Those are the states that were stable in r²SCAN or might become so, and the hybrid hasn't tested any other charge. The valence-band top is the perfect cell's highest level, moved by r²SCAN's step from its k-point to the true top, and the gap of 1.4 eV is HSE06's by our DFT code. These values leave out spin–orbit coupling, which narrows the ground state's gap by 0.15 eV.", "As the Fermi level rises through the gap, the defect's charge goes from 0 to −1. (0/−1) is shallow: no deeper state of its hole was found, and a hydrogen-like model with a calculated band mass of 0.59 free-electron masses binds it by roughly 0.088 eV. No positive state was found to be stable in the gap.", "Counting from the valence-band top, the study from r²SCAN+rVV10's energies, in the same gap, has (0/−1) shallow, about 0.088 eV from the valence-band top by a hydrogen-like model.", "At a charge of −1, it has 4 S at 2.47 Å, where Cd had 4 S at 2.55 Å.", "In HSE06 some of the charge is in a band at a charge of 0, so that state is left out.", "These further numbers aren't settled. A state at a charge of 0 isn't counted, since some of the charge is in a band. If it is counted, then by HSE06's own states, at 0 and −1, (0/−1) lies 0.13 eV above the valence-band top. The energy of so spread a hole depends on the cell. At its one k-point, the perfect crystal's highest filled level lies 0.13 eV below the valence-band top, and the hole gains up to 0.10 eV by exchange with itself.", "The remaining notes are on the crystal's structure and ground state.", "Learned potentials relaxed some other structures of this formula and put them higher, and DFT didn't calculate them, so one may still be lower."], "on_the_method": {"known_error": "Only two deep acceptors' levels were checked, which were 0.06 and 0.13 eV deeper than measured."}}, "run_times": {"this_property": ["Our DFT code, r²SCAN single point, 2 runs (10 atoms): 16 s (49 k-points) and 19 s (144 k-points) on 4 vCPUs.", "Our DFT code, r²SCAN single point with band energies, 2 runs (10 atoms, 100 k-points): 25 s (bands at 16 k-points) and 37 s (bands at 75 k-points) on 4 vCPUs (AMD EPYC).", "Our DFT code, HSE06 single point with band energies (10 atoms, 81 k-points, bands at 1 k-point): 1.8 min on 16 vCPUs (Intel Xeon).", "Our DFT code, r²SCAN single point with band energies (10 atoms, 81 k-points, bands at 4 k-points): 7 s on 4 vCPUs (AMD EPYC 9R45).", "Our DFT code, r²SCAN DFPT Γ-point phonons, permittivity and Born charges with their ground state (10 atoms, 100 k-points, 675-point k-mesh for the density and further k-points of its own for the field's response): 9 s on one H100 GPU.", "pydefect, finite-size charge corrections, 12 runs: 2 to 3 s each on 4 vCPUs (AMD EPYC), summing to 27 s.", "Its runs, timed or not, include those on the perfect crystal, and the semilocal search for the defect's structures."]}}